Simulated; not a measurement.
{"property": "how strain changes a hop's barrier", "host": "zircon-type ZrSiO4", "formula": "ZrSiO4", "defect": "an interstitial H", "symbol": "H_i", "method": "Plane-wave PAW DFT, in a supercell of 180 sites with one k-point away from Γ, Gaussian smearing of 0.01 eV and no symmetry, at 0 K and without vibrations, dispersion or spin–orbit coupling. The starts are the lowest form and the highest saddle of the lowest path for long-range travel that a search with elastic bands had found in r²SCAN, without strain and with an older build. r²SCAN relaxed the atoms to 0.005 eV/Å without strain, and to 0.01 at each strain of the series. The saddle, to twice those forces, came from a minimum-mode search that tested its curvature and order once but not its ends, and was mostly followed by relaxations across that mode and our own Newton steps along it. HSE06 and PBEsol each moved the atoms again, without strain. Each method has its own lattice and elastic constants, and its cutoff's middle is 570 eV in r²SCAN, 510 eV in HSE06 and 510 eV in PBEsol. Each relaxed cell was searched for lower electronic states. A strained one starts from the unstrained structure and magnetic order, so another form may come lower under strain. Dipoles come from the stress less the perfect supercell's, averaged over the defect's own symmetry. Charged formation energies have Kumagai and Oba's correction, with r²SCAN's static permittivity and its slope in the strain. Their dipoles take the band edge's own slope, in place of the program's estimated offset. A barrier is a plain difference of energies.", "known_error": "This kind missed its check against measurements. The main methods missed five measured migration volumes, all small, by 93% of their mean size on average. Only one was in a host with a gap, germanium, where r²SCAN has the right sign but over twice the size. No saddle's anisotropy was checked. A migration volume can depend on the supercell's size, mostly in oxides and Ge. In r²SCAN a larger supercell changed 13 of 77 migration volumes by over 10% and 0.5 Å³, with a median of 19% among those. Ten of them were among the 32 in oxides, and two among the five in Ge.", "definitions": "Strain and stress are positive in tension. The conventional cell's a lies along x and its b in the plane of x and y, and tensors are listed as xx, yy, zz, yz, xz and xy. The elastic dipole is minus the formation energy's slope in the strain, with the atoms' chemical potentials fixed. The relaxation volume is that energy's slope in the pressure, where 1 Å³ is 6.24 meV/GPa. It's the crystal's change of volume at a fixed number of sites. An atom's listed neighbours are only its nearest, and may leave out bonds that are over about a tenth longer. A charged defect's values depend on where its electrons go, and have the Fermi level tied to the valence band's top unless they name the conduction band. Where a strain splits either edge, dipoles and slopes take its mean. The barrier is the saddle's energy over the lowest form's, which needn't lie beside it, and leaves out the defect's formation. The migration dipole is the saddle's less the mean over the lowest form's orientations, and a positive migration volume means that pressure raises the barrier. Under biaxial strain the crystal is a film on the named plane with a free face, and under uniaxial stress a bar along the named direction with free sides, both by linear elasticity. Slopes are for the printed orientation under each equivalent plane or direction. The series takes at each sign the one that lowers the energy most, as if the defect could turn, and does so for the form and the saddle separately, so it gives the easiest copy of this hop, which needn't be enough for long-range travel. The barrier's slopes hold only while a strain splits the lowest form's orientations by less than kT.", "notes": ["This charge needn't be the stable one at a given Fermi level.", "Without strain, one such path runs only along one line, or any equivalent one, and the search found none as low that spreads further."], "host_crystal": {"space_group": "I4_1/amd", "a_b_c_Å": {"r²SCAN": [6.623, 6.623, 5.988], "HSE06": [6.616, 6.616, 5.966], "PBEsol": [6.616, 6.616, 5.976]}, "volume_per_atom_Å3": {"r²SCAN": 10.94, "HSE06": 10.88, "PBEsol": 10.9}, "bulk_modulus_GPa": {"r²SCAN": 223, "HSE06": 223, "PBEsol": 217}, "elastic_constants_in_r²SCAN_GPa": {"C11": 417, "C12": 66, "C13": 154, "C33": 480, "C44": 110, "C66": 49}, "band_gap_eV": {"r²SCAN": 5.24, "HSE06": 6.49, "PBEsol": 4.7}, "gap_under_pressure_meV_per_GPa": {"r²SCAN": 27.6, "HSE06": 27.5, "PBEsol": 25.8}}, "lowest_form": {"charge": 1, "net_spin_μB": 0, "structure_in_r²SCAN": {"point_group_within_0.1_Å": "1", "in_words": "One H lies between the sites, with 1 O at 0.99 Å. The host's other largest moves are O by 0.33 Å.", "nearest_atoms_Å": ["H 0.00 0.00 0.00", "O 0.98 -0.13 0.07"]}, "Bader_charges_and_volumes_in_r²SCAN": "H +0.64 e and 1.4 Å³; the perfect host's O -1.52 e and 13.3 Å³; the perfect host's Si +3.32 e and 2.8 Å³; the perfect host's Zr +2.77 e and 9.6 Å³", "elastic_dipole_eV": {"r²SCAN": [-0.2, 5.8, 2.2, -0.4, 0.2, 0.5], "HSE06": [-0.5, 5.7, 2.6, -0.4, 0.3, 0.5], "PBEsol": [-1.0, 4.7, 2.3, -0.4, 0.1, 0.4]}, "relaxation_volume_Å3": {"r²SCAN": 1.9, "HSE06": 1.9, "PBEsol": 1.4}, "relaxation_volume_with_the_Fermi_level_at_the_conduction_band_Å3": {"r²SCAN": 6.3, "HSE06": 6.3, "PBEsol": 5.6}}, "saddle": {"charge": 1, "net_spin_μB": 0, "structure_in_r²SCAN": {"point_group_within_0.1_Å": "1", "in_words": "One H lies between the sites, with 2 O at 1.22 to 1.23 Å. The host's other largest moves are O by 0.31 Å.", "nearest_atoms_Å": ["H 0.00 0.00 0.00", "O 0.70 0.68 0.73", "O -1.05 -0.31 -0.56"]}, "Bader_charges_and_volumes_in_r²SCAN": "H +0.62 e and 1.1 Å³", "elastic_dipole_eV": {"r²SCAN": [2.3, 2.2, 3.1, 0.5, -1.4, -0.9], "HSE06": [2.1, 2.0, 3.5, 0.5, -1.4, -0.9], "PBEsol": [1.9, 1.8, 3.2, 0.5, -1.3, -0.8]}, "relaxation_volume_Å3": {"r²SCAN": 1.7, "HSE06": 1.7, "PBEsol": 1.6}, "relaxation_volume_with_the_Fermi_level_at_the_conduction_band_Å3": {"r²SCAN": 6.1, "HSE06": 6.1, "PBEsol": 5.7}}, "hop": {"largest_moves_between_its_ends": "H by (-0.7, -0.1, -1.5) Å", "barrier_eV": {"r²SCAN": 0.37, "HSE06": 0.39, "PBEsol": 0.29}, "migration_dipole_eV": {"r²SCAN": [-0.5, -0.6, 0.8, 0.5, -1.4, -0.9], "HSE06": [-0.5, -0.6, 0.9, 0.5, -1.4, -0.9], "PBEsol": [0.1, 0.0, 1.0, 0.5, -1.3, -0.8]}, "migration_volume_Å3": {"r²SCAN": -0.2, "HSE06": -0.2, "PBEsol": 0.2}, "slopes_of_the_barrier": {"meV_per_%_of_biaxial_strain": {"(0 0 1)": {"r²SCAN": 16, "HSE06": 16, "PBEsol": 6}}, "meV_per_%_of_strain_under_uniaxial_stress": {"[1 0 0]": {"r²SCAN": 7, "HSE06": 7, "PBEsol": 2}, "[0 1 0]": {"r²SCAN": 8, "HSE06": 8, "PBEsol": 3}}}, "classical_rates_with_an_assumed_prefactor_of_1e13_per_s": {"at_400_°C": {"log10_of_hops_per_s": {"r²SCAN": 10.2, "HSE06": 10.1, "PBEsol": 10.8}, "factor_at_1_GPa_of_pressure": {"r²SCAN": 1.0, "HSE06": 1.0, "PBEsol": 0.98}, "range_of_the_methods_in_decades": 0.7}}}, "agreement_of_the_methods": "Each of the defect's volumes and slopes has 3 methods. Of the 6 that aren't close to zero, they agree on every sign, and their range is a median 18% of the largest size.", "series_in_r²SCAN": {"hydrostatic_pressure": {"volume_change_%": [-1.5, 0.0, 1.5], "pressure_GPa": [3.48, 0.0, -3.21], "lowest_form": {"mean_distance_from_H_to_its_1_nearest_O_Å": [0.994, 0.992, 0.99]}, "saddle": {"mean_distance_from_H_to_its_2_nearest_O_Å": [1.224, 1.226, 1.228]}, "barrier_eV": [0.368, 0.371, 0.375]}, "biaxial_strain_on_(0 0 1)": {"strain_%": [-2.0, -1.0, 0.0, 1.0, 2.0], "stress_GPa": [-8.51, -4.05, 0.0, 3.64, 6.89], "volume_change_per_unit_strain": 1.36, "lowest_form": {"mean_distance_from_H_to_its_1_nearest_O_Å": [1.0, 0.996, 0.992, 0.989, 0.988]}, "saddle": {"mean_distance_from_H_to_its_2_nearest_O_Å": [1.218, 1.222, 1.226, 1.229, 1.232]}, "barrier_eV": [0.343, 0.356, 0.371, 0.387, 0.404]}, "uniaxial_stress_along_[1 0 0]_unless_another_is_named": {"strain_%": [-1.0, 0.0, 1.0], "stress_GPa": [-3.81, 0.0, 3.53], "volume_change_per_unit_strain": 0.65, "lowest_form": {"direction": ["[1 0 0]", null, "[0 1 0]"], "mean_distance_from_H_to_its_1_nearest_O_Å": [0.994, 0.992, 0.991]}, "saddle": {"direction": ["[0 1 0]", null, "[1 0 0]"], "mean_distance_from_H_to_its_2_nearest_O_Å": [1.225, 1.226, 1.228]}, "barrier_eV": [0.395, 0.371, 0.41]}}, "run_times": ["r²SCAN relaxation and search for lower states of the perfect supercell, in the DFT code (180 atoms): 416 s on 8 vCPUs (AMD EPYC).", "r²SCAN relaxation and search for lower states, in the DFT code (181 atoms): 405 s on 8 vCPUs (AMD EPYC).", "r²SCAN relaxations and searches for lower states under strain of the perfect supercell, in the DFT code, 4 runs (180 atoms): 612 to 976 s each on 8 vCPUs (AMD EPYC).", "r²SCAN relaxations and searches for lower states under strain, in the DFT code (181 atoms): 2,690 s on 8 vCPUs (AMD EPYC).", "r²SCAN saddle search and search for lower states, in the DFT code (181 atoms): 1,322 s on 8 vCPUs (AMD EPYC).", "r²SCAN saddle searches and searches for lower states under strain, in the DFT code (181 atoms): 2,588 s on 8 vCPUs (AMD EPYC).", "HSE06 relaxation and search for lower states of the perfect supercell, in the DFT code (180 atoms): 40 s on one H100.", "HSE06 relaxation and search for lower states, in the DFT code (181 atoms): 39 s on one H200.", "HSE06 saddle search and search for lower states, in the DFT code (181 atoms): 46 s on one H200.", "PBEsol relaxation and search for lower states of the perfect supercell, in the DFT code (180 atoms): 130 s on 8 vCPUs (AMD EPYC).", "PBEsol relaxation and search for lower states, in the DFT code (181 atoms): 161 s on 8 vCPUs (AMD EPYC).", "PBEsol saddle search and search for lower states, in the DFT code (181 atoms): 189 s on 8 vCPUs (AMD EPYC)."]}